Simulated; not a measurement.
{"film": "amorphous In–Zn oxide (In:Zn = 1:5)", "defect": "an oxygen vacancy", "method": "Plane-wave PAW DFT in VASP 6.6.1, with the potentials In_d, Ga_d_GW, Zn, O and H, at 450 eV, in a periodic amorphous cell of about 72 metal atoms, made self-consistent at the one k-point (¼, ¼, ¼). Each run begins with a rough one in PBEsol, which in a charged cell gives a BRMIX warning, as it starts from neutral atoms. Every run is a single point at a structure that r²SCAN relaxed in our DFT code, in a cell that a learned potential had quenched. A defect's structure is a minimum from a search about one site. It needn't be the lowest there, nor its charge the stable one. The cell has one defect for about 100 O, and a uniform background cancels any charge. Its O are matched to the perfect film's by the least movement, which also names any vacant site, and a distance from the defect is from the nearest of that site and its H. r²SCAN and LAK are meta-GGAs, and HSE06 is a screened hybrid. A quadrupole coupling, as NMR sees it, is C_Q = eQV_zz/h, where V_zz is the largest principal value in size of the electric field gradient at the nucleus, with the atoms at rest and no spin. η is that tensor's asymmetry, from 0 to 1, and near 1 the sign of C_Q means little. Q is 2.85783 for ²H, −25.58 for ¹⁷O, 772 for ¹¹⁵In, 107 for ⁷¹Ga and 122 for ⁶⁷Zn, in mb (Pyykkö, Mol. Phys. 116, 1328, 2018), the last good to 8%. The cores are frozen, so their polarisation is left out. The atoms described are any H, any hydroxyl's O, the nearest metal to any H on metal and, where electrons are trapped, the nearby metal or pair of metals whose spheres gain most s electrons in r²SCAN. Beside an H, those must also match the metals that hold the electrons in our DFT code. If that leaves no O or no metal, the most changed one is added, which is that within 4 Å whose 1s level the defect moves most, up or down. In, Ga and Zn count as bonded to O within 2.65, 2.35 and 2.5 Å, and to H within 2.45, 2.2 and 2.25, and H to O within 1.3.", "film's_making": "The film is modelled by 6 cubic, periodic and stoichiometric cells of 150 atoms, with no surface and no hydrogen of their own. A learned potential cooled each from a melt, at 30 K/ps from 1,900 to 700 K, at no pressure. Most compositions were cooled more slowly, but those like this one then tend to crystallise. 2 more of this film's cells were dropped for beginning to crystallise. r²SCAN relaxed the cells to zero pressure, though a cube keeps a shear stress of about 1 GPa, and aged them: it put a vacancy (neutral, and +2) or a proton at each O, or a hydride beside each metal atom, relaxed, undid that and relaxed again, and kept any form that was over 0.04 eV lower with no O–O or metal–metal bond. A wider search can still find lower ones. A sputtered or ALD film isn't made so, and its structure may differ.", "known_errors": "Against PySCF's r²SCAN with all electrons in 11 small molecules, the gradients at In, Ga and Zn were on average 10 to 12% too small with the usual potentials, and 2 to 4% with semicore ones, which free the next s and p shells. With either they were about 4% too small at O, and 3% too large at H. In four cells of amorphous InGaZnO₄, semicore potentials raised In's by 10%, Ga's by 9% and Zn's by 4%. No value here is corrected for that. In five defects' cells with the usual potentials, a cutoff of 600 eV or four k-points moved an element's in r²SCAN by under 1% on average. No larger cell was tried, and no second code has repeated a film.", "lab_check": "Against seven measured couplings of Zn, Ga and O in crystalline oxides and hydroxides, r²SCAN's median miss was 20%, which misses our bar of 15%, LAK's 20% and HSE06's 18%. r²SCAN's were 20 to 26% too small at three Ga, 43% at the one Zn, and up to 17% too large at three O. With semicore potentials, which we tried afterwards, its median miss was 18%. We found none at In or H, or in a film.", "series": "Quadrupole couplings: oxygen vacancies in amorphous In–Zn oxide (In:Zn = 1:5)", "cell": {"name": "cell 4, site 76", "atoms_with_no_defect": "In12 Zn60 O78", "side_Å": 12.29, "film's_density_g/cm³": 5.92}, "charge": "+2", "metals_about_the_vacant_site_in_the_perfect_film": "InZn3", "atoms_within_4_Å_of_the_defect_or_described_below,_by_their_numbers_in_this_cell,_xyz_in_Å": "the vacant site: 0.00 0.00 0.00; Zn 29: -0.74 1.88 0.17; O 93: -1.56 0.90 -1.19; Zn 52: 1.88 -0.06 1.19; O 88: 0.88 1.74 1.43; O 147: -0.37 -2.43 0.03; Zn 66: -1.60 -1.52 1.10; In 3: 0.89 -1.78 -1.61; O 85: 2.39 -1.66 -0.11; O 91: 2.94 0.99 -0.14; O 125: 1.30 -0.02 -2.90; O 106: -1.03 -1.53 -2.67; In 9: -0.91 0.57 -3.13; O 120: 1.50 -0.73 2.98; O 77: -3.06 -1.52 -0.17; O 131: -1.95 -0.76 2.74; O 132: 0.17 3.36 -0.76; O 82: -1.79 2.37 1.75; Zn 51: -3.37 0.41 -0.89; Zn 58: -1.97 -2.62 -1.37; In 8: 2.10 2.88 0.01; Zn 22: 2.88 0.99 -2.23; Zn 55: -2.80 0.96 2.50; Zn 19: -0.05 2.87 2.73", "nuclei": [{"nucleus": "¹⁷O of atom 147", "is": "the most changed O within 4 Å", "neighbours_(and_how_many_O_each_metal_has)": "Zn at 1.86 Å (3 O), Zn at 1.95 Å (4 O), Zn at 2.14 Å (4 O), In at 2.17 Å (5 O)", "from_the_defect_Å": 2.46, "in_the_perfect_film": "Zn at 1.88 Å (4 O), Zn at 1.94 Å (4 O), Zn at 2.02 Å (4 O), In at 2.15 Å (6 O)", "moved_from_there_Å": 0.29, "in_the_perfect_film_in_r²SCAN": {"C_Q_MHz": -1.96, "η": 0.99}, "C_Q_MHz": {"r²SCAN": 3.07, "LAK": 2.95, "HSE06": 3.16}, "η": {"r²SCAN": 0.32, "LAK": 0.3, "HSE06": 0.35}}, {"nucleus": "⁶⁷Zn of atom 66", "is": "the most changed metal within 4 Å", "neighbours": "O at 1.84, 1.86 and 1.93 Å; nearest metal Zn at 2.73 Å", "from_the_defect_Å": 2.46, "in_the_perfect_film": "O at 1.88, 1.94, 1.99 and 2.02 Å; nearest metal Zn at 2.74 Å", "moved_from_there_Å": 0.48, "in_the_perfect_film_in_r²SCAN": {"C_Q_MHz": -22.8, "η": 0.73}, "C_Q_MHz": {"r²SCAN": 55.2, "LAK": 56.1, "HSE06": 56.2}, "η": {"r²SCAN": 0.47, "LAK": 0.45, "HSE06": 0.52}}], "other_atoms_within_4_Å": {"columns": "the atom (and its neighbours), its distance from the defect in Å, C_Q in MHz in the perfect film in r²SCAN, the same here in r²SCAN, LAK and HSE06, and η here in r²SCAN", "rows": ["Zn 29 (4 O) 2.02 12.1 26.3 26.8 26.8 0.64", "O 93 (InZn2) 2.16 3.30 5.35 4.95 5.57 0.25", "Zn 52 (4 O, was 5 O) 2.22 -15.8 40.2 41.2 40.5 0.48", "O 88 (InZn3) 2.42 3.69 -1.93 -1.95 -1.89 0.40", "In 3 (5 O, was 6 O) 2.56 -88 -150 -149 -160 0.99", "O 85 (InZn3) 2.91 -2.42 2.48 2.43 2.53 0.82", "O 91 (InZn3) 3.11 1.48 -1.65 -1.54 -1.78 0.59", "O 125 (In3Zn) 3.18 3.32 3.12 2.97 3.29 0.59", "O 106 (In2Zn2) 3.24 -2.70 -2.19 -2.10 -2.26 0.58", "In 9 (5 O) 3.31 -94 -152 -150 -161 0.68", "O 120 (Zn4) 3.41 2.28 2.08 1.90 2.19 0.36", "O 77 (InZn3) 3.42 3.87 2.82 2.69 2.93 0.22", "O 131 (Zn4) 3.44 -1.51 -1.42 -1.40 -1.46 0.05", "O 132 (In2Zn2) 3.45 -1.10 1.06 1.00 -1.10 0.91", "O 82 (Zn4) 3.45 1.36 -1.31 -1.26 -1.35 0.76", "Zn 51 (4 O) 3.51 31.4 35.8 36.4 36.2 0.50", "Zn 58 (4 O) 3.56 -20.4 27.6 28.3 28.2 0.56", "In 8 (5 O) 3.57 -257 -226 -224 -239 0.39", "Zn 22 (4 O) 3.78 18.1 -19.7 -20.0 -20.3 0.95", "Zn 55 (3 O, was 4 O) 3.87 25.0 55.4 56.5 56.2 0.18", "Zn 19 (4 O) 3.96 -17.7 -22.9 -23.2 -24.1 0.33"]}, "run_times": ["r²SCAN ground state, with core levels and field gradients, in VASP, 2 runs (149 to 150 atoms): 276 to 481 s each on 16 vCPUs (AMD EPYC).", "LAK ground state, with core levels and field gradients, in VASP (149 atoms): 634 s on 16 vCPUs (Intel Xeon).", "HSE06 ground state, with core levels and field gradients, in VASP (149 atoms): 2,635 s on 16 vCPUs (AMD EPYC)."]}